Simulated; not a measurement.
{"formula": "CuCd3Br8", "space_group": "C2/m", "property": "refractive index and optical absorption", "method": {"name": "r²SCAN+rVV10 by independent particles, moved to HSE06's gap, without excitons, local fields, phonons or spin–orbit coupling", "program": "dft", "known_error": "We have no test on magnets, and in our tests on 54 other crystals with direct gaps over 1.2 eV, it missed the refractive index measured below the gap by 3% on average."}, "notes": ["The onsets share the error of HSE06's gap. In our tests on 44 magnetic insulators of 3d metals, HSE06 missed the measured gap, mostly an edge of absorption, by 0.7 eV on average, and was usually too wide.", "The remaining notes are on the crystal's structure and ground state.", "Without a U, the gap in r²SCAN+rVV10 of a compound with moments on an open d shell can be several times too narrow.", "r²SCAN+rVV10 can choose the wrong magnetic order, or give one to a crystal that really has none."], "caution": "Some of these results are doubtful; see the notes after them.", "structure": {"cell": {"a": 13.801, "b": 7.762, "c": 7.628, "beta": 125.28}, "sites": [["Cu", "2a", 0, 0, 0], ["Cd", "2b", 0, 0.5, 0], ["Cd", "4e", 0.25, 0.25, 0], ["Br", "4i", 0.2678, 0, 0.2636], ["Br", "4i", 0.2559, 0, 0.7469], ["Br", "8j", -0.0018, 0.2225, 0.7658]], "relaxed_in": "r²SCAN+rVV10", "starting_structure": "a calculated one from the Alexandria database"}, "values": {"refractive_index_at_long_wavelengths": 2.04, "electronic_permittivity": 4.14, "refractive_index_at_589_nm": 2.25, "refractive_index_at_589_nm_by_polarisation": {"nearly perpendicular to the bc plane": 2.11, "at 26° from c": 2.28, "at 26° from b": 2.34}, "birefringence_at_long_wavelengths": 0.156, "birefringence_at_589_nm": 0.235, "abbe_number": null, "onset_of_direct_absorption_at_1_per_μm_eV": 2.17, "onset_above_band_gap_eV": 0.05, "onset_of_direct_absorption_at_10_per_μm_eV": 4.27, "direct_absorption_at_589_nm_per_μm": 0, "efficiency_of_an_ideal_solar_cell_0.5_μm_thick_by_direct_absorption_percent": 18.7}, "ground_state": {"method": "r²SCAN+rVV10", "program": "dft", "energy_above_hull_meV_per_atom": 22, "magnetic_order": "antiferromagnetic"}, "notes_on_the_results": {"notes": ["Every transition is moved up by 1.25 eV, which makes the least direct gap 2.15 eV, as in HSE06. The band gap in HSE06 is 2.12 eV, and without phonons nothing is absorbed between the two.", "The transition across r²SCAN+rVV10's least direct gap is forbidden or nearly so: its Kane energy 2|p|²/m is under 0.01 eV. The first transition at that point whose mean Kane energy is 1 eV or more lies 3.03 eV higher.", "The polarisations' onsets lie close together: their spread, from where one reaches 1 per μm to where all do, is 0.01 eV.", "Up to 9 eV, the mean ε₂, smoothed by 0.1 eV, has peaks of 1.3 at 2.6 eV, 0.82 at 4.3 eV, 5.2 at 7.0 eV and 6.2 at 8.6 eV.", "The mean index rises by 0.0527 from 656 to 486 nm, for an Abbe number of 23.8, which doesn't count, since the crystal absorbs at or near those wavelengths.", "Sunlight (AM1.5G) offers 12.1 mA/cm² above the band gap of 2.12 eV, of which a film 500 nm thick on a mirror, with no reflection at its front, absorbs 11.1. With only the radiative loss of a perfect absorber with that gap, a film's efficiency would be 18.7%. That is as uncertain as the absorption near the edge.", "The shift exceeds the gap that it corrects, so the strength of the absorption near the edge is uncertain. Where that absorption is strong, the index is uncertain too, even at long wavelengths. In a magnet one shift for all transitions is crude, and those within an ion's own shell, which colour many such crystals, are missing. Local fields would lower the index and the absorption most for light polarised perpendicular to its layers. In our tests on four layered semiconductors, that index less the one within the layers was 0.2 to 0.6 too high, so a large birefringence may be half the real one, and a small one many times too small or of the wrong sign.", "The remaining notes are on the crystal's structure and ground state.", "The crystal's relaxation moved far from the starting structure."]}, "run_times": {"this_property": ["HSE06 single point with band energies (24 atoms, 12 k-points, bands at 8 k-points, spin-polarised): 1.7 min on 32 vCPUs (Intel Xeon).", "r²SCAN+rVV10 single point with independent-particle optics (24 atoms, 150 k-points, 254 bands, k·p interpolation between the k-points, spin-polarised): 3.2 min on 16 vCPUs (AMD EPYC).", "r²SCAN+rVV10 single point with independent-particle optics (24 atoms, 150 k-points, 1 k-point for the optics, 37 empty bands, spin-polarised): 3.2 min on 16 vCPUs (Intel Xeon).", "Together these used 2.6 vCPU-hours."]}}